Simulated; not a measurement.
{"formula": "Pd2GeSb", "space_group": "Pmc2_1", "property": "Mössbauer parameters", "of": {"nucleus": "121Sb"}, "method": {"name": "r²SCAN", "program": "dft", "known_error": "In our tests its isomer shifts missed 16 measured ones by 0.5 mm/s on average, and its quadrupole couplings missed 83 measured ones of various elements, three of them Sb's, by 10% in the median."}, "notes": ["The parameters are for atoms at rest. Velocities are for the γ ray of 37.13 keV. The coupling is eQVzz, for the ground level's tabulated quadrupole moment Q of −543 mb (Stone, IAEA, INDC(NDS)-0833, 2021).", "The isomer shift is against InSb, from the density at the nucleus by a straight line that is fitted to the measured shifts of 16 sites. In our tests that line put InSb itself at +0.47 mm/s, and not at zero. How well it ranks similar crystals hasn't been tested.", "Spin–orbit coupling is left out, which can move the gradients at and beside Sb. In our tests it moved some heavy elements' by next to nothing, and Bi's in Bi₂Se₃ by over half."], "structure": {"cell": {"a": 3.896, "b": 6.629, "c": 5.739}, "sites": [["Pd", "2a", 0, 0.0607, 0], ["Pd", "2b", 0.5, 0.4609, 0.0037], ["Ge", "2a", 0, 0.3459, 0.2872], ["Sb", "2b", 0.5, 0.1665, 0.69]], "relaxed_in": "r²SCAN", "starting_structure": "a calculated one from the Open Quantum Materials Database"}, "values": {"sites": {"Sb": {"isomer_shift_mm_per_s": -0.36, "quadrupole_coupling_mm_per_s": -4.15, "Vzz_1e21_V_per_m2": 9.47, "asymmetry": 0.72, "Vzz_axis": "at 88° to its shortest bond (to Pd)"}}}, "ground_state": {"method": "r²SCAN", "program": "dft", "energy_above_hull_meV_per_atom": 73, "magnetic_order": "none"}, "notes_on_the_results": {"notes": ["By Löwdin's projections, Sb's valence shell holds 1.65 s and 3.25 p electrons, of which the p orbital along the axis of Vzz holds 1.02 electrons, and the two across it 1.12 each on average. These counts move charge from anions to cations, so they compare only between sites with like neighbours, and to about 0.03 electron. In our tests an imbalance of under 0.2 electron followed the gradient poorly. In a few test crystals an s electron was worth about −19 mm/s of shift, and a p electron +1."]}, "run_times": {"this_property": ["r²SCAN single point with electric field gradients, 2 runs (8 atoms): 33 s (1,232 k-points) and 46 s (2,700 k-points) on 16 vCPUs (Intel Xeon).", "r²SCAN single point (8 atoms, 588 k-points): 1.8 min on 4 vCPUs (Intel Xeon).", "Together these used 28 vCPU-minutes."]}}